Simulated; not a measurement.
{"formula": "CdZn2Te3", "space_group": "Cc", "property": "relaxed structure and formation energy", "method": {"name": "r²SCAN+rVV10", "program": "dft", "known_error": "On compounds with a large volume per atom in our tests, it missed measured formation enthalpies by 0.06 eV per atom and volumes by 1.7% on average. Its competing phases and elements may have used any of our builds. Put on one zero, their energies agreed within 0.13 meV per atom in nine of ten, but about one magnetic run in fifty ended in another state."}, "notes": ["A learned potential took the relaxation's first steps, and DFT finished it. No distortion of lower symmetry was looked for, except any that an order of spins or orbitals brings, so the crystal may be unstable against one.", "The values with spin–orbit coupling rest on a further run, with no atom moved. All the others leave it out.", "The hull is built from a list of measured and predicted phases of these elements, in the same method. Most of those were relaxed by a learned potential and then loosely by DFT, which in a few left the potential's cell as it was.", "A label such as Zn1 counts that element's sites, in the structure's order.", "The formation energy is relative to hcp Cd, hcp Zn and trigonal Te.", "Our list of phases has no other structure of this formula, so none was compared.", "The gap in r²SCAN+rVV10 is typically 20 to 30% too narrow, by our tests.", "With spin–orbit coupling a gap in r²SCAN+rVV10 is usually too narrow, so it needn't be nearer the real one than the gap without."], "structure": {"cell": {"a": 7.614, "b": 13.23, "c": 7.596, "beta": 109.18}, "sites": [["Cd", "4a", 0, 0.086, 0], ["Zn", "4a", 0.0006, 0.4169, 0.0019], ["Zn", "4a", 0.0008, 0.2542, 0.5026], ["Te", "4a", 0.1092, 0.4183, 0.3699], ["Te", "4a", 0.133, 0.2598, 0.8716], ["Te", "4a", 0.1357, 0.0927, 0.3904]], "relaxed_in": "r²SCAN+rVV10", "before_relaxation": {"source": "a calculated one from the Alexandria database", "space_group": "Cc", "cell": {"a": 7.737, "b": 13.43, "c": 7.723, "beta": 109.28}, "sites": [["Cd", "4a", 0, 0.0864, 0], ["Zn", "4a", 0.0005, 0.4172, 0.0006], ["Zn", "4a", 0.0011, 0.2537, 0.5018], ["Te", "4a", 0.1096, 0.4179, 0.3691], ["Te", "4a", 0.1328, 0.2597, 0.871], ["Te", "4a", 0.1355, 0.0919, 0.3896]]}}, "values": {"formation_energy_eV_per_atom": -0.523, "energy_above_hull_meV_per_atom": 5, "cohesive_energy_eV_per_atom": 2.56, "band_gap_eV": 1.56, "gap_is_direct": true, "least_direct_gap_eV": 1.56, "density_g_per_cm3": 5.75, "volume_Å3_per_atom": 30.11, "magnetic_order": "none", "formation_energy_with_spin_orbit_eV_per_atom": -0.514, "band_gap_with_spin_orbit_eV": 1.29, "least_direct_gap_with_spin_orbit_eV": 1.29, "dimensions_of_bonding": 3, "is_polar": true, "nearest_neighbours_Å": {"Zn–Te": 2.63, "Cd–Te": 2.8}, "neighbours": {"Cd": "4 Te (1 at 2.80 and 3 at 2.81 Å) [CdTe₄ tetrahedron]", "Zn1": "4 Te (1 at 2.63 and 3 at 2.64 Å) [ZnTe₄ tetrahedron, angles 106 to 112°]", "Zn2": "4 Te (1 at 2.63, 1 at 2.64 and 2 at 2.65 Å) [ZnTe₄ tetrahedron]", "Te1": "3 Zn at 2.64 Å and 1 Cd at 2.81 Å", "Te2": "3 Zn (1 at 2.64 and 2 at 2.65 Å) and 1 Cd at 2.81 Å", "Te3": "2 Zn at 2.63 Å and 2 Cd at 2.80 and 2.81 Å"}, "lowest_mixture_of_other_formulas": [{"formula": "ZnTe", "space_group": "F-43m", "share_of_atoms": 0.667, "formation_energy_eV_per_atom": -0.534, "structure_is_from": "the Materials Project"}, {"formula": "CdTe", "space_group": "F-43m", "share_of_atoms": 0.333, "formation_energy_eV_per_atom": -0.517, "structure_is_from": "the Materials Project"}], "energy_above_that_mixture_meV_per_atom": 5}, "notes_on_the_results": {"notes": ["Through its 4 Te, Cd shares corners with 2 Cd (Cd–Te–Cd 104°) and 10 Zn. Through its 4 Te, each Zn shares corners with 5 Cd and 7 Zn (Zn–Te–Zn 111 to 115°).", "The relaxed crystal is itself among the listed phases, one from Alexandria.", "No moments survive from a start with parallel spins.", "The band gap is direct, at Γ."]}, "run_times": {"relaxation_and_ground_state": ["The learned potential PET-MAD, first guess at the structure, which DFT may not use (12 atoms): 12 s on 4 vCPUs (AMD EPYC).", "r²SCAN+rVV10 single point, 2 runs (12 atoms, 3×3×3 k-mesh): 11 s and 23 s (spin-polarised) on 4 vCPUs (AMD EPYC).", "r²SCAN+rVV10 single point (12 atoms, 5×5×5 k-mesh): 10 s on 16 vCPUs (AMD EPYC).", "r²SCAN+rVV10 relaxation (12 atoms, 3×3×3 k-mesh, 4 steps): 8 s on 16 vCPUs (AMD EPYC).", "r²SCAN+rVV10 single point with band energies (12 atoms, 3×3×3 k-mesh, bands at 72 k-points): 16 s on 16 vCPUs (AMD EPYC).", "r²SCAN+rVV10 single point with band energies (12 atoms, 3×3×3 k-mesh, bands at 5 k-points): 12 s on 4 vCPUs (AMD EPYC).", "r²SCAN+rVV10+SOC single point with band energies, 2 runs (12 atoms, 3×3×3 k-mesh): 17 s (with a search for the band edges over many further k-points) and 23 s (bands at 10 k-points) on 16 vCPUs (AMD EPYC).", "Together these used 24 vCPU-minutes."]}}